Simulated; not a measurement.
{"formula": "K6PdAs2", "space_group": "R-3m", "property": "spin–orbit splittings at the band edges", "method": {"name": "r²SCAN with spin–orbit coupling", "program": "dft", "known_error": "In our tests on 11 semiconductors with no atom heavier than tellurium, r²SCAN's split-off energies were typically 5% under the measured ones (in Carrier and Wei, arXiv:cond-mat/0403409), while its gaps are usually too narrow, and its spin splittings have had only one test against measurement (Sakano et al., arXiv:1205.3005)."}, "notes": ["The bands, and so the gap, were made self-consistent with spin–orbit coupling, with no atom moved.", "The crystal has an inversion, which with time reversal keeps every level twofold, so no band's spins are split."], "caution": "The crystal's structure or ground state is in some doubt; see the notes after the results.", "structure": {"cell": {"a": 5.664, "c": 30.508}, "sites": [["K", "6c", 0, 0, 0.1909], ["K", "6c", 0, 0, 0.301], ["K", "6c", 0, 0, 0.4144], ["Pd", "3a", 0, 0, 0], ["As", "6c", 0, 0, 0.0832]], "relaxed_in": "r²SCAN+rVV10", "starting_structure": "a calculated one from the Alexandria database"}, "values": {"r²SCAN_gap_without_the_coupling_eV": 0.15, "r²SCAN_gap_with_the_coupling_eV": 0.15, "valence_top_at": "Γ", "conduction_bottom_at": "Γ", "valence_spin_splitting_meV": 0, "valence_spin_splitting_coefficient_α_eV_Å": 0, "conduction_spin_splitting_meV": 0, "conduction_spin_splitting_coefficient_α_eV_Å": 0}, "ground_state": {"method": "r²SCAN+rVV10", "program": "dft", "energy_above_hull_meV_per_atom": 6, "magnetic_order": "none"}, "notes_on_the_results": {"notes": ["Without the coupling, neither edge is a threefold level that lies clear of the other bands, so no split-off energy is given.", "The remaining notes are on the crystal's structure and ground state.", "In r²SCAN+rVV10, a gap as narrow as this crystal's is often half the real one, or less."]}, "run_times": {"this_property": ["r²SCAN single point, 2 runs (9 atoms): 7 s (32 k-points) and 19 s (196 k-points) on 4 vCPUs (Intel Xeon).", "r²SCAN single point with band energies, 2 runs (9 atoms, 100 k-points): 14 s (bands at 8 k-points) and 16 s (bands at 51 k-points) on 4 vCPUs (Intel Xeon).", "r²SCAN+SOC single point with band energies (9 atoms, 50 k-points, with a search for the band edges over many further k-points): 10 s on 16 vCPUs (Intel Xeon).", "Together these used 6.4 vCPU-minutes."]}}